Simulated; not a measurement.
{"film": "amorphous In–Ga–Zn oxide (In:Ga:Zn = 1:1:4)", "defect": "a doubly ionised oxygen vacancy", "series": "Oxygen vacancies in whole cells of amorphous In–Ga–Zn oxides, from film to film", "method": "Plane-wave PAW DFT in our DFT code, at the one k-point (¼, ¼, ¼) and at the film's own fixed lattice. r²SCAN found the structures, with the middle of a smooth cutoff at 330 eV in the searches and then at 540 eV. HSE06, DD-PBE0 and HISS are single points at those structures, at 510 eV. DD-PBE0 has 1/ε∞ = 0.272 of exact exchange, by the film's calculated ε∞, and HISS is a double range-separated hybrid. An even number of electrons was relaxed without spin, and then tested for a lower magnetic state in r²SCAN, but not in the hybrids. \"HSE06, relaxed\" has each structure converged again in HSE06. The search alone was at the k-point (½, ½, ½). A site is named by the metals about its O in the perfect film. A vacancy's site is the O's place that is left over when all O are matched to those by the least movement. The vacancy was relaxed at every O, and again with each near O halfway into it. Further starts came from a learned potential, which relaxed nine hard shakes at every O, and annealed the 16 lowest sites for 16 ps at up to 900 K. The neutral vacancy was relaxed at every O and about the lowest ionised forms, with metals drawn together, but had no anneal of its own, which may raise the level. A neutral form counts only if it keeps its electrons, though one that gives them to the conduction band may lie lower. A minimum or a hop wasn't kept if its atoms that move over 0.5 Å (16 or more, for a neutral form) form a chain across the cell, and so join their own images. A glass can relax for good when it's disturbed. So at low or limiting minima the defect was undone and the film relaxed, and any gain of over 0.05 eV was added back there, and at each minimum that is nearer to that film than to the first. That test can miss a gain, so a low site may still owe some of its depth to one. It can also find a gain that a form hadn't taken, which puts that form too high. A vacancy's O was put back in its own place and in other holes, 24 of them for the lowest sites. A minimum's chain across the cell was counted from the first film. But once the search had ended, up to two refused minima of charge +2 were tested further, if they lay over 0.05 eV under the lowest and had no chain as counted from a film that had relaxed for good. Each was kept if it stayed that low after more tests for a gain, and also after allowing for its change against plain vacancies in a cell four times as large. A gain that those tests found was also added back at any kept minimum that is nearer to its film than to every earlier one. The table's energies are r²SCAN single points at 540 eV on the search's structures. An O's lowest minimum may also be one that the search for hops came upon, and the low sites were searched hardest. The cell's lowest were relaxed again at 540 eV. A linear fit of ours, of the hybrids' energies to interatomic distances, then picked any further minima of charge +2 that a hybrid might put under the lowest, and up to three of those were converged too. One was passed over if it lay in another relaxed film, or if its own or a neighbour's undoing showed a gain in r²SCAN, or by that fit one of over half its depth in a hybrid. No value is the fit's. A formation energy has the Fermi level at the same method's conduction edge, with the atoms at rest, counts O from ½O₂ and H from ½H₂, and has Kumagai and Oba's correction for a charge's images, as the mean over the cell's converged structures at that charge. The level is the Fermi level at which the lowest forms that were found at the two charges tie, wherever they lie in the cell. It's counted from that edge, so one in the gap is negative. Lengths, charges and harmonic wavenumbers are r²SCAN's. In, Ga and Zn count as bonded to O within 2.65, 2.35 and 2.5 Å, and to H within 2.45, 2.2 and 2.25. A bond to O is broken or made if it passes that by 0.15 Å on both sides.", "film's_making": "The film is modelled by 6 cubic, periodic and stoichiometric cells of 156 atoms, with no surface and no hydrogen of their own. A learned potential cooled each from a melt, at 10 K/ps from 1,900 to 700 K, at no pressure. 2 more of this film's cells were dropped for beginning to crystallise. r²SCAN relaxed the cells to zero pressure, though a cube keeps a shear stress of about 1 GPa, and aged them: it put a vacancy (neutral, and +2) or a proton at each O, or a hydride beside each metal atom, relaxed, undid that and relaxed again, and kept any form that was over 0.04 eV lower with no O–O or metal–metal bond. A wider search can still find lower ones. A sputtered or ALD film isn't made so, and its structure may differ.", "known_errors": "In six cells of different compositions, r²SCAN's search for the ionised vacancy went on with more starts at every O, about 65% more hops and a longer anneal at 1,000 K, which lowered the lowest site in two, by 0.05 and 0.15 eV (2 and 10% of the long-range barrier). None of those cells was of lowered density. A minimum that is nearer to several relaxed films than to the first takes the greatest of their gains, which may be too much. At the search's own sites every method takes r²SCAN's gain, which the lowest has in about a third of the cells. Some of a site's depth in a hybrid may be a gain of the film's that r²SCAN lacks. The remaining tests were of defects at single sites in such films. Forms in five compositions were relaxed again in cells eight times as large, in r²SCAN at the lower cutoff and with no new search. Some bare vacancies then gave their electrons to the band, and fell by 0.4 to 1.5 eV (30% of r²SCAN's gap or more), so the small cell can hold forms that a film wouldn't. They were all three neutral ones whose filled level lay within 0.3 eV of the conduction edge, three of 13 from there to 0.7, and seven of nine at +1 within 0.6, but none of 13 deeper forms. With electrons kept at the defect, 39 levels moved by 0.05 eV (root mean square; 4% of that gap), and 81 formation energies by 0.06, but 20 others, in which more than five atoms move over 0.5 Å, by 0.18 (15%). At the same structures, 16 r²SCAN levels differed in VASP by 0.04 eV, and 40 formation energies by 0.07 (root mean squares; 3 and 5% of the gap). From each method's conduction edge, 29 levels lay on average 0.57 eV higher in r²SCAN than in the RPA with G₀W₀'s edge, and 0.40 higher in HSE06 (19 and 14% of G₀W₀'s gap). DD-PBE0's and HISS's differed from the RPA's by 2 and 5% of it (root mean squares), though their gaps are 17% wider.", "lab_check": "We found no measured thermodynamic level or formation energy of this defect in an amorphous film, so those and their trends with composition are unchecked. In crystalline ZnO, each method makes the vacancy deep, with no stable +1 charge, as is observed. Its filled level's depth there was 32% (1.0 eV) less than its absorption peak's energy in HSE06, which misses our bar of 0.8 eV, and 9 to 11% less in DD-PBE0 and HISS. With no bar set, 53 neutral vacancies' filled levels in amorphous InGaZnO₄ were compared with the mean optical depths of states in two sorts of transistor, which were put down to vacancies only by comparison with DFT. On average HSE06's were 17 and 31% too shallow, DD-PBE0's 36 and 13% too deep, and HISS's within 15%. HSE06's gap of amorphous InGaZnO₄ is 21% under measured ones, and DD-PBE0's and HISS's are 8 to 9% over.", "cell": {"name": "cell 5", "atoms": "In12 Ga12 Zn48 O84", "side_Å": 12.55, "film's_density_g/cm³": 5.7, "defects_per_cm³": "5e+20"}, "table_in_r²SCAN": {"columns": "the O that was taken out and its metals; after a plain relaxation, the O whose place is vacant, the furthest move of an atom in Å and the energy; and the energy of the lowest minimum that was found with the first O's place vacant. Energies are in eV, over the table's lowest.", "rows": ["72 GaZn2 72 1.4 1.23 1.23", "73 InGaZn 73 1.0 1.02 0.72", "74 Ga2Zn 74 0.7 2.87 2.49", "75 InZn3 75 0.7 1.08 0.18", "76 InGaZn2 76 0.6 2.87 2.87", "77 GaZn3 77 1.3 1.85 1.85", "79 Zn3 79 0.6 1.35 1.35", "80 GaZn3 80 1.3 1.95 1.95", "81 InZn3 81 0.6 2.16 1.26", "82 In2Zn2 82 1.1 0.97 0.61", "83 In2Zn2 83 0.7 1.58 1.58", "84 GaZn3 84 1.1 1.38 1.24", "85 InGaZn2 85 1.1 2.11 2.11", "86 In3 86 1.4 1.05 0.86", "87 InGaZn 146 2.5 0.50 0.48", "88 GaZn3 73 1.5 1.09 1.59", "89 InZn3 89 1.6 1.63 1.63", "90 InZn3 90 0.7 2.73 2.31", "91 InZn3 91 1.2 0.81 0.54", "92 In2Zn2 92 0.8 1.10 1.10", "93 InZn3 93 1.3 1.58 0.88", "94 InZn3 94 1.1 1.97 1.83", "95 InGaZn 95 0.5 2.28 2.28", "96 GaZn2 96 1.0 0.60 0.60", "97 GaZn2 97 1.1 1.74 1.74", "98 InZn3 98 0.5 2.24 1.72", "99 In2Zn2 113 2.2 0.68 1.09", "100 GaZn3 100 0.9 2.75 2.04", "101 GaZn2 101 0.7 2.44 2.44", "102 In2Zn2 102 0.9 0.87 0.63", "103 Ga2Zn 103 1.2 1.65 1.65", "106 InZn3 106 1.1 2.09 2.06", "107 InGaZn2 107 1.0 2.09 1.99", "108 GaZn2 108 1.1 2.02 2.02", "109 InGaZn 111 1.8 2.25 1.27", "110 InGaZn 110 1.2 1.57 1.57", "111 GaZn3 111 1.3 1.54 1.54", "112 In2Zn2 112 0.9 2.07 2.01", "113 InZn3 113 0.8 0.80 0.68", "114 InZn3 114 0.9 0.83 0.77", "115 Zn4 115 0.7 1.32 1.22", "116 InZn3 116 0.8 2.48 2.48", "117 In2Zn2 117 1.8 2.65 2.65", "118 GaZn2 118 0.8 1.93 1.93", "119 InGaZn2 119 1.0 1.20 1.19", "120 Ga2Zn 120 1.3 1.22 1.22", "121 Zn4 121 1.6 0.67 0.48", "122 Zn4 122 0.8 0.00 0.00", "123 In2Zn2 123 1.1 2.04 2.04", "124 InZn3 124 1.1 1.40 1.40", "125 InZn3 125 0.6 1.83 1.83", "126 In2Ga 126 0.8 0.60 0.60", "127 InGaZn2 127 0.7 1.33 0.65", "128 Zn4 128 0.5 0.75 0.58", "129 InGaZn 129 0.9 2.34 1.75", "130 GaZn2 130 0.9 2.19 1.99", "131 InGaZn2 131 0.8 2.66 2.66", "132 InGaZn 132 0.8 1.31 1.10", "133 InZn3 133 0.8 1.37 1.37", "134 GaZn3 134 1.3 2.33 2.33", "135 Zn4 135 0.7 0.81 0.59", "136 GaZn3 136 1.2 1.34 1.04", "137 Zn4 137 0.8 1.96 1.68", "138 In2Zn2 128 1.5 0.74 1.22", "139 GaZn3 144 3.0 1.15 none", "140 InGaZn2 140 1.1 1.82 1.82", "141 Zn4 141 0.7 1.41 1.30", "142 InGaZn 142 0.9 0.66 0.66", "143 GaZn3 143 0.8 2.48 2.19", "144 GaZn3 144 1.1 1.15 0.85", "145 Zn4 145 0.6 1.74 1.74", "146 InZn3 146 1.1 0.50 0.23", "147 InZn2 147 1.3 1.56 1.05", "148 GaZn2 148 0.7 2.26 2.26", "149 InZn3 149 0.6 1.77 1.77", "150 GaZn3 150 1.6 1.71 1.71", "151 InGaZn2 151 1.4 2.10 2.10", "152 InZn2 152 0.9 1.08 0.64", "153 Ga2Zn 153 1.1 2.23 1.75", "154 Zn4 154 0.6 1.76 1.76", "155 InZn3 155 0.7 1.38 1.25"], "after_a_plain_relaxation": {"mean_eV": 1.62, "standard_deviation_eV": 0.65, "mean_by_metals_eV": {"Zn4": "1.16 at 9 sites", "In2Zn2": "1.41 at 9 sites", "InGaZn": "1.59 at 9 sites", "InZn3": "1.59 at 18 sites", "InZn2": "1.68 at 3 sites", "GaZn3": "1.73 at 12 sites", "GaZn2": "1.80 at 8 sites", "Ga2Zn": "1.99 at 4 sites", "InGaZn2": "2.02 at 8 sites"}}}, "cell's_gap_eV": {"r²SCAN": 1.16, "HSE06": 2.33, "DD-PBE0": 3.24, "HISS": 3.21, "HSE06, relaxed": 2.36}, "lowest_at_charge_+2": [{"site": "O 122 (Zn4)", "its_metals_in_the_perfect_film_(and_how_many_O_each_has)": "Zn at 1.93 Å (4 O), Zn at 1.97 Å (4 O), Zn at 2.01 Å (5 O), Zn at 2.01 Å (4 O)", "film's_change": {"furthest_move": "Zn by 0.79 Å", "move_over_0.5_Å": "3 Zn and 2 O", "bonds_broken": "1 In–O and 1 Zn–O", "bonds_made": "2 Zn–O"}, "formation_energy_eV": {"r²SCAN": 2.07, "HSE06": 2.28, "DD-PBE0": 3.08, "HISS": 3.15, "HSE06, relaxed": 2.32}, "notes": ["Here or in a minimum beside it the film itself has relaxed for good, for which 0.21 eV, from the search, was added to every method's energy."]}, {"site": "O 122 (Zn4)", "its_metals_in_the_perfect_film_(and_how_many_O_each_has)": "Zn at 1.93 Å (4 O), Zn at 1.97 Å (4 O), Zn at 2.01 Å (5 O), Zn at 2.01 Å (4 O)", "film's_change": {"furthest_move": "Zn by 0.80 Å", "move_over_0.5_Å": "4 Zn and 3 O", "bonds_broken": "1 In–O and 2 Zn–O", "bonds_made": "3 Zn–O"}, "atoms_within_3.5_Å_xyz": "Zn -0.94 1.80 -0.24; Zn -1.50 -1.48 0.07; O 1.01 1.94 -0.10; O -2.26 0.27 -0.27; Zn 1.08 -1.37 1.87; O -0.73 -1.66 1.84; Zn 0.39 -0.98 -2.36; O -0.47 -2.38 -1.30; O 2.61 -0.41 1.06; O 0.17 0.89 -2.95; O 2.27 -1.50 -1.66; Zn 1.18 2.25 -2.10; In 3.07 1.38 -0.01; O -1.12 2.79 1.55", "formation_energy_eV": {"r²SCAN": 2.12}, "notes": ["Here or in a minimum beside it the film itself has relaxed for good, for which 0.24 eV, from the search, was added to every method's energy."]}, {"site": "O 122 (Zn4)", "its_metals_in_the_perfect_film_(and_how_many_O_each_has)": "Zn at 1.93 Å (4 O), Zn at 1.97 Å (4 O), Zn at 2.01 Å (5 O), Zn at 2.01 Å (4 O)", "film's_change": {"furthest_move": "O by 0.67 Å", "move_over_0.5_Å": "5 O and 2 Zn", "bonds_broken": "2 Zn–O", "bonds_made": "1 In–O and 2 Zn–O"}, "atoms_within_3.5_Å_xyz": "Zn -1.07 1.83 -0.19; Zn -1.47 -1.55 -0.02; O 0.91 1.96 -0.09; O -2.25 0.20 -0.26; Zn 0.66 -0.55 2.18; O -0.38 -1.93 1.54; Zn 0.39 -0.97 -2.38; O 2.38 -0.35 1.07; O -0.43 -2.41 -1.39; O 0.16 0.88 -3.00; O 2.28 -1.39 -1.69; Zn 1.08 2.26 -2.08; In 2.97 1.43 0.00; O -1.13 2.85 1.54; Ga 2.94 -1.82 -0.01", "formation_energy_eV": {"r²SCAN": 2.13, "HISS": 3.24}, "notes": ["Converging it again in HSE06 moved an atom by 1.0 Å, to the same structure as another site, so it has no value of its own in relaxed HSE06."]}, {"site": "O 122 (Zn4)", "its_metals_in_the_perfect_film_(and_how_many_O_each_has)": "Zn at 1.93 Å (4 O), Zn at 1.97 Å (4 O), Zn at 2.01 Å (5 O), Zn at 2.01 Å (4 O)", "film's_change": {"furthest_move": "Zn by 0.77 Å", "move_over_0.5_Å": "4 Zn and 3 O", "bonds_broken": "1 In–O and 2 Zn–O", "bonds_made": "4 Zn–O"}, "formation_energy_eV": {"r²SCAN": 2.15, "HSE06": 2.3, "DD-PBE0": 3.1, "HISS": 3.12, "HSE06, relaxed": 2.34}, "notes": ["Here or in a minimum beside it the film itself has relaxed for good, for which 0.21 eV, from the search, was added to every method's energy."]}], "lowest_at_charge_0,_from_204_starts": [{"site": "O 155 (InZn3)", "trapped_electrons": {"of_the_highest_filled_level": "In with 3 O has 24% (and gains 0.80 e), Zn with 3 O has 15% (and gains 0.34 e)"}, "film's_change": {"furthest_move": "Zn by 0.70 Å", "move_over_0.5_Å": "2 Zn, 1 In and 1 O", "bonds_broken": "1 In–O and 1 Zn–O", "bonds_made": "1 Zn–O"}, "atoms_within_3.5_Å_xyz": "Zn -0.76 -1.10 -1.01; In -0.39 -0.67 1.57; Zn -1.68 1.80 -0.40; O -2.41 0.17 -1.15; Zn 1.35 1.70 -1.59; O 0.66 -1.42 -2.24; O 0.09 2.69 -0.53; O 2.18 1.70 1.31; O 0.08 0.96 3.09; O -2.61 -0.75 1.78; O 2.94 0.68 -1.32; O -2.19 2.32 1.34", "formation_energy_eV": {"r²SCAN": 2.75, "HSE06": 2.5, "DD-PBE0": 2.55, "HISS": 2.9, "HSE06, relaxed": 2.49}}, {"site": "O 99 (In2Zn2)", "trapped_electrons": {"of_the_highest_filled_level": "In with 4 O has 21% (and gains 0.68 e), In with 5 O has 12% (and gains 0.40 e)", "closest_of_those_metals": "In–In at 3.03 Å, against 3.74 in the perfect film"}, "film's_change": {"furthest_move": "In by 0.47 Å", "bonds_made": "1 Zn–O"}, "atoms_within_3.5_Å_xyz": "In -0.12 -0.87 1.40; In 0.76 -1.03 -1.49; Zn -2.21 0.19 -0.36; O 1.06 1.15 -1.82; Zn -0.01 2.38 -0.56; O -1.52 -1.29 -1.48; O -2.12 0.00 1.82; O -1.89 2.04 -0.60; O 0.60 2.84 1.38; O 0.58 0.37 3.20; O 1.61 -1.88 2.28; O -1.79 -2.58 1.29", "formation_energy_eV": {"r²SCAN": 2.87, "HSE06": 2.65, "DD-PBE0": 2.71, "HISS": 3.05, "HSE06, relaxed": 2.66}}], "level_(+2/0)_from_the_conduction_edge_eV": {"r²SCAN": 0.34, "HSE06": 0.11, "DD-PBE0": -0.27, "HISS": -0.11, "HSE06, relaxed": 0.09}, "methods_agree_on_its_sign": false, "notes": ["The defect was undone at 51 minima of charge +2, and gains of up to 0.24 eV were added back at 21 of all 501."], "run_times": ["rough r²SCAN relaxations of a search, in our DFT code, 107 runs (155 atoms): 48 to 1,774 s each on 4 vCPUs (AMD EPYC, Intel Xeon).", "relaxations with a learned potential, and not DFT, 2 runs (155 atoms): 60 to 62 s each on one shared H100.", "anneals by molecular dynamics, and relaxations with a learned potential, and not DFT, 2 runs (155 atoms): 275 s each on one shared H100.", "r²SCAN single points at the search's sites, with the search for lower states, in our DFT code, 6 runs (155 atoms): 682 to 2,645 s each on 8 vCPUs (AMD EPYC).", "r²SCAN relaxation and single point, in our DFT code, 9 runs (155 atoms): 150 to 350 s each on 8 vCPUs (AMD EPYC, Intel Xeon).", "single points in HSE06, DD-PBE0, HISS, with the search for lower states, in our DFT code, 21 runs (155 atoms): 37 to 58 s each on one H100.", "HSE06 relaxation and single point, in our DFT code, 9 runs (155 atoms): 21 to 27 s each on one H100.", "r²SCAN relaxation and single point, in our DFT code (156 atoms): 14 s on one H200.", "single points in HSE06, DD-PBE0, HISS, with the search for lower states, in our DFT code (156 atoms): 47 s on one H200.", "HSE06 relaxation and single point, in our DFT code (156 atoms): 18 s on one H200.", "rough r²SCAN relaxations of a search, in our DFT code (156 atoms): 44 s on 8 vCPUs (AMD EPYC).", "single points in r²SCAN, HSE06, DD-PBE0, HISS, with the search for lower states, in our DFT code (156 atoms): 105 s on one H200.", "single points in HSE06, with the search for lower states, in our DFT code (156 atoms): 33 s on one H200.", "the whole cell's rough r²SCAN force constants, by finite differences, in our DFT code, 19 runs (155 atoms): 117 to 146 s each on one H100.", "r²SCAN saddle search and single point, in our DFT code, 12 runs (155 atoms): 170 to 610 s each on 8 vCPUs (AMD EPYC, Intel Xeon).", "HSE06 saddle search and single point, in our DFT code, 12 runs (155 atoms): 25 to 31 s each on one H100.", "the molecule O₂ in each method, in our DFT code (2 atoms): 50 s on one H200."]}